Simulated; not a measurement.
{"formula": "Rb2V3O8", "space_group": "P4bm", "property": "surface energy and band edges", "of": {"face": "(1 0 0)", "termination": "O, with Rb at 1.22 Å beneath it as cut"}, "method": {"name": "r²SCAN+U (U = 1 eV on V) on a slab, with HSE06 for the band edges that are marked so", "program": "dft", "known_error": "Magnets with a gap are untested, and on ten faces of other crystals ionisation energies were on average 0.8 eV too low in r²SCAN and 0.4 eV off in HSE06, and up to 1.7 and 1.1 too low. No slab in those tests had a U."}, "notes": ["The slab was started in the crystal's magnetic order, and no other was tried at the face.", "The band edges are the crystal's own, and leave out the face's states in the gap.", "The moments are sizes, for each element's outermost atoms, however deep those lie. Each is within a sphere whose radius is about 0.4 of its atom's shortest bond, so a change in that bond at the face changes the value by that alone.", "The cut isn't flat, but goes round some atoms.", "The cut breaks 16.0 Rb–O (2.85 to 3.58 Å) and 4.0 V–O (1.96 Å) bonds per nm², for the two new faces together.", "The slab is bare and stoichiometric. A learned potential (PET-OMat) chose its cut and starting positions, from which r²SCAN+U relaxed it, with its middle held. A reconstruction may have been missed.", "The remaining notes are on the crystal's structure and ground state.", "r²SCAN+U can choose the wrong magnetic order, or give one to a crystal that really has none.", "A U can give moments to a compound with one d electron that really has none, as it does the metal SrVO₃, and VO₂, whose ions really pair."], "caution": "Some of these results are doubtful; see the notes after them.", "values": {"surface_energy_J_per_m2": 0.59, "ionisation_energy_eV": 5.15, "electron_affinity_eV": 3.42, "ionisation_energy_hse06_eV": 6.14, "electron_affinity_hse06_eV": 3.1, "gap_at_face_eV": 1.5, "filled_surface_states_above_valence_top_eV": 0.22, "tensile_surface_stress_averaged_over_directions_N_per_m": 0.9, "outer_atoms_move_out_from_slab_middle_A": {"O": -0.12}, "moment_within_spheres_of_topmost_atoms_μB": {"V": 0.01}, "their_moment_within_spheres_in_the_crystal_μB": {"V": 0.04}}, "structure": {"cell": {"a": 8.898, "c": 5.614}, "sites": [["Rb", "4c", 0.1698, 0.6698, 0], ["V", "2a", 0, 0, 0.4695], ["V", "4c", 0.3664, 0.8664, 0.4749], ["O", "2a", 0, 0, 0.7546], ["O", "2b", 0.5, 0, 0.3594], ["O", "4c", 0.3703, 0.8703, 0.7655], ["O", "8d", 0.085, 0.1929, 0.3672]], "relaxed_in": "r²SCAN+U (U = 1 eV on V)", "starting_structure": "a calculated one from the Materials Project", "slab": {"atoms": 78, "thickness_A": 26.7, "surface_cell": {"a": 5.61, "b": 8.9, "gamma": 90.0}}}, "ground_state": {"method": "r²SCAN+U", "program": "dft", "energy_above_hull_meV_per_atom": 0, "magnetic_order": "ferromagnetic", "kind_of_order_is_decided_in_this_method": false}, "notes_on_the_results": {"notes": ["Those differ slightly, which adds to the error of any difference between the runs, and can by itself fail a check.", "In HSE06 the crystal and the slab may have their open shells in different states, so its band edges are less sure.", "In the slab's middle, the orbitals that have a U started from the crystal's own filling. Near its faces they went on from a thinner slab's, which had started from that too. The free atoms were slightly shaken. Some or all of the outer V ions ended in another filling than the crystal's. The outer ions' other fillings weren't searched, and one may lie lower.", "The remaining notes are on the crystal's structure and ground state.", "The magnetic order is undecided, since the lowest states are too close to rank with confidence."]}, "run_times": {"this_property": ["The learned potential PET-OMat, first guess at the structure, which DFT may not use (26 atoms): 14 s on 4 vCPUs (AMD EPYC).", "The learned potential PET-OMat, screening and relaxations of candidate slabs, 7 runs: from 9 s (at most 96 atoms) to 7.2 min (at most 200 atoms, 5 faces) on 16 vCPUs, summing to 23 min.", "r²SCAN+U single point (78 atoms, 9 k-points, spin-polarised, cell with vacuum): 21 min on 16 vCPUs (AMD EPYC).", "r²SCAN+U single point (78 atoms, 49 k-points, spin-polarised, cell with vacuum): 59 min on 32 vCPUs (Intel Xeon).", "r²SCAN+U single point, 6 runs (26 atoms, spin-polarised): from 37 s (36 k-points) to 4.4 min (588 k-points) on 4 vCPUs, summing to 9.4 min.", "r²SCAN+U single point, 8 runs (spin-polarised): from 31 s (52 atoms, 6 k-points, cell with vacuum) to 15 min (156 atoms, 6 k-points, cell with vacuum) on 16 vCPUs (AMD EPYC), summing to 42 min.", "r²SCAN+U single point, 3 runs (spin-polarised, cell with vacuum): from 5.2 min (130 atoms, 6 k-points) to 23 min (156 atoms, 21 k-points) on 32 vCPUs (AMD EPYC), summing to 41 min.", "r²SCAN+U relaxation in a fixed cell, 3 runs (spin-polarised): from 92 s (52 atoms, 6 k-points, cell with vacuum, 7 steps) to 2.9 min (78 atoms, 6 k-points, cell with vacuum, 8 steps) on 16 vCPUs, summing to 6.4 min.", "r²SCAN+U single point with band energies (78 atoms, 12 k-points, bands at 29 k-points, spin-polarised, cell with vacuum): 4.5 min on 16 vCPUs (AMD EPYC).", "r²SCAN+U single point with band energies (26 atoms, 16 k-points, bands at 1 k-point, spin-polarised): 26 s on 4 vCPUs (AMD EPYC).", "HSE06 single point with band energies (26 atoms, 16 k-points, bands at 1 k-point, spin-polarised): 70 s on 16 vCPUs (AMD EPYC).", "HSE06 single point (52 atoms, 6 k-points, spin-polarised, cell with vacuum): 61 min on 16 vCPUs (AMD EPYC).", "r²SCAN+U single point, out of memory, 2 runs (130 atoms, 42 k-points, spin-polarised, cell with vacuum): 93 to 95 s each on 32 vCPUs (Intel Xeon).", "Together these used 98 vCPU-hours.", "These runs were for 6 cuts of its faces together."]}}